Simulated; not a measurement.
{"material": "amorphous SiO₂/largely crystalline HfO₂ with an oxide layer of 75% Ge and 25% Y", "family": "dipole layers between amorphous silica and largely crystalline hafnia", "design": {"dopant": "Ge", "codopant": "Y", "share": 25}, "added_cations_1e14_per_cm2": {"Ge": 5.44, "Y": 1.81}, "method": "Learned potentials made this structure. NEP89 quenched the two films, and PET-MAD relaxed them, and then, with every mass set to 25 u, melted the middle of the stack at 5000 K, held it at 3200 K for 4.5 ps, cooled it to 1400 K in 9 ps and then to 100 K, and relaxed it. r²SCAN at 500 eV (PAW, Γ point, dipole correction) then relaxed it for up to 12 steps, towards 0.12 eV/Å. Atoms tagged 0 stayed where the potentials put them, and those tagged 2 moved as one body. The undoped stacks' and crystalline oxides' values were calculated beforehand in the DFT code, with the same PAW files. A threshold shift is the vacuum step of a blank, which is the same stack with a layer of HfO₂, less this stack's.", "check_against_measurements": "This method missed its check: for six elements, differences between mean shifts were 0.32 V off, where 0.25 was allowed and predicting no change gives 0.44. That supports a large change's direction, and not its size. The other quantities are unchecked. No measured shift was compared for Ge. Measured with Y alone, in other stacks: −0.14 V for 0.1 nm of its oxide, and −0.22 V for 0.7 nm (Zheng et al., IEEE Transactions on Electron Devices, 2022).", "limits": "There is no silicon channel, gate metal or fixed charge, and the layer was put at the interface by hand. The potentials have no explicit long-range electrostatics. PET-MAD's energies favour large dipoles more than r²SCAN's do, so it probably exaggerates differences between layers. The slab's free faces can set its gap. The melt's height is fixed by an assumed volume for each oxide, which the added thickness mostly repeats.", "note": "This is one small glass. Its step scatters from glass to glass by 0.6 to 1.2 V, depending on the layer, so only the mean of many is a prediction. A state's shares are as the DFT code divides it among the atoms, and another division would give other shares.", "zero_of_the_shifts": "The blank only adds HfO₂ to HfO₂, which should shift nothing, yet its vacuum step lies 0.26 ± 0.05 V from that of the stack with no layer, for an unknown cause. So the zero of these shifts is unsure by about that much, and those from the blank were mostly more negative than the measured ones. This layer's mean shift is negative from the blank and positive from the stack with no layer, so the calculation doesn't show which way it moves a threshold.", "threshold_shift_of_all_cells_V": {"mean": -0.084, "standard_error": 0.071, "cells": 126, "mean_from_the_stack_with_no_layer": 0.177}, "r2SCAN": {"vacuum_step_hafnia_less_silica_eV": -2.016, "slab_gap_eV": 3.728, "highest_filled_state_shares": {"O": 0.94, "Si": 0.0, "Hf": 0.06, "Ge": 0.0, "Y": 0.0}, "lowest_empty_state_shares": {"O": 0.59, "Si": 0.03, "Hf": 0.06, "Ge": 0.29, "Y": 0.03}, "threshold_shift_V": 0.398, "largest_force_left_eV_per_angstrom": 0.041, "dopants": {"Ge": {"effective_coordination_number": 4.09, "oxygen_bond_angstrom": 1.765, "share_of_its_oxygens_on_Si": 0.2, "share_of_its_oxygens_on_Hf": 0.6}, "Y": {"effective_coordination_number": 4.34, "oxygen_bond_angstrom": 2.222, "share_of_its_oxygens_on_Si": 0.71, "share_of_its_oxygens_on_Hf": 0.0}}, "Si_O_Si_bridges": 43, "oxygens_on_one_Si": 10, "O_O_bonds": 0}, "structure_from_the_learned_potentials": {"cell_angstrom": [10.5, 10.5, 29.0], "elements": "O O O O Si O Si O O O O O Si O O Si Si Si O Si Si O O O Si O Si O O Si O O O Si O O O O O Si Si O O Si O O O O O Si Si O O O O O O Si Si O Si O O O Si Si O O Si O O Si O O Hf Hf O O O O O O O O O Hf Hf O Hf O Hf Hf Hf Hf O O Hf O Hf O O O O O O O O Hf Hf O Hf Hf Hf O O O Hf O O O O O O Hf O Hf O O O O O O Hf Hf O O O Hf O O O O Hf Hf Ge O Y Ge O O O Ge Ge O O O O O Ge O O Y O O O O Ge", "tags": "10110000110111101011100100001110110111110001000101110100000011100101001011211212112221121211122221221211121222221122222121121111121221211112221211111111111111111111111", "positions_angstrom": [[3.852, 8.139, 10.273], [8.443, 6.073, 7.729], [6.227, 4.903, 12.348], [5.115, 9.939, 11.785], [9.724, 2.888, 8.21], [2.887, 0.908, 7.915], [4.263, 3.494, 6.883], [10.034, 6.24, 5.719], [0.748, 8.782, 10.098], [1.707, 0.323, 11.98], [4.219, 4.968, 6.216], [9.793, 6.645, 10.02], [3.433, 1.827, 9.123], [4.325, 5.601, 10.625], [0.901, 9.512, 14.161], [7.697, 0.242, 5.74], [1.804, 1.9, 11.557], [8.454, 5.959, 6.096], [6.809, 1.388, 11.38], [0.647, 7.225, 10.657], [4.882, 5.771, 12.159], [3.634, 6.554, 8.078], [2.22, 6.694, 5.913], [0.486, 2.591, 12.149], [1.938, 1.7, 6.828], [7.77, 4.581, 5.506], [6.352, 8.117, 6.0], [4.83, 7.526, 5.855], [7.92, 4.975, 10.327], [5.838, 0.376, 10.661], [9.88, 6.895, 14.7], [3.028, 2.708, 6.127], [8.913, 8.881, 8.92], [8.985, 5.533, 9.192], [8.655, 2.882, 7.023], [9.281, 1.941, 9.434], [5.237, 7.347, 12.355], [3.727, 5.466, 13.29], [2.095, 2.077, 10.009], [9.566, 7.294, 13.17], [7.491, 9.409, 8.383], [9.236, 10.458, 5.296], [0.541, 7.594, 7.814], [2.154, 9.969, 13.265], [6.641, 9.567, 5.268], [3.904, 3.24, 8.475], [10.012, 4.357, 8.845], [6.64, 9.873, 9.666], [6.643, 8.289, 7.582], [3.462, 6.652, 9.703], [7.814, 4.936, 11.981], [3.063, 8.731, 12.812], [7.672, 0.173, 7.374], [7.552, 5.269, 19.422], [0.144, 10.117, 7.581], [0.609, 8.67, 5.413], [5.844, 3.1, 6.712], [0.024, 8.908, 8.662], [0.727, 7.261, 6.214], [7.322, 1.73, 5.188], [9.758, 9.86, 14.323], [0.425, 7.194, 12.259], [1.923, 6.389, 10.163], [1.306, 0.767, 5.656], [0.179, 10.134, 5.951], [4.329, 8.555, 11.781], [0.671, 2.4, 7.629], [8.594, 3.663, 12.665], [3.73, 6.478, 6.48], [7.495, 7.1, 5.454], [4.634, 1.102, 9.864], [7.357, 3.101, 6.094], [7.984, 3.168, 18.032], [2.362, 1.772, 20.098], [7.474, 7.093, 23.384], [1.042, 3.453, 19.73], [6.955, 4.817, 16.057], [8.622, 1.844, 23.812], [5.305, 3.494, 18.108], [8.948, 3.595, 21.999], [7.541, 1.69, 20.048], [10.26, 8.82, 19.968], [3.371, 5.34, 23.809], [0.974, 3.591, 21.806], [0.935, 8.843, 23.764], [1.084, 0.186, 19.749], [5.593, 3.376, 15.993], [8.623, 8.842, 23.812], [6.655, 3.388, 19.754], [6.222, 3.596, 21.799], [3.892, 8.743, 18.408], [3.759, 2.001, 18.656], [1.022, 7.254, 19.584], [7.474, 3.593, 23.385], [3.377, 8.847, 23.808], [6.181, 8.845, 23.753], [4.813, 8.846, 22.279], [2.31, 9.009, 19.643], [10.065, 8.844, 22.29], [3.376, 1.844, 23.808], [8.033, 7.178, 17.77], [3.693, 3.593, 21.991], [9.448, 1.924, 16.162], [2.706, 6.783, 18.558], [2.124, 3.563, 14.553], [3.698, 7.094, 21.999], [10.353, 1.846, 20.231], [4.813, 1.845, 22.278], [7.477, 0.092, 23.385], [0.932, 1.845, 23.767], [10.065, 1.844, 22.291], [2.227, 3.592, 23.389], [6.456, 0.075, 19.697], [7.629, 8.895, 19.569], [8.946, 7.097, 21.994], [6.177, 5.344, 23.756], [2.227, 7.093, 23.39], [6.224, 7.092, 21.797], [0.976, 7.096, 21.805], [5.07, 5.413, 20.105], [3.697, 0.096, 21.992], [0.237, 5.386, 19.973], [3.889, 1.908, 16.456], [2.231, 0.093, 23.39], [4.801, 0.126, 18.462], [6.584, 7.133, 19.613], [0.629, 2.986, 17.862], [10.045, 5.057, 16.539], [5.069, 1.971, 20.19], [0.929, 5.348, 23.757], [4.902, 3.08, 14.178], [8.619, 5.346, 23.808], [4.81, 5.343, 22.281], [4.114, 5.384, 18.324], [6.181, 1.846, 23.752], [5.243, 7.178, 18.079], [0.229, 7.589, 17.553], [8.257, 5.181, 17.43], [5.124, 8.732, 20.15], [8.95, 0.093, 21.999], [0.975, 0.092, 21.81], [6.224, 0.093, 21.799], [8.993, 8.996, 17.863], [10.061, 5.347, 22.284], [0.342, 6.55, 16.102], [3.37, 9.313, 16.493], [10.188, 2.843, 14.189], [2.997, 5.14, 14.832], [7.652, 0.155, 17.843], [10.306, 0.137, 18.109], [2.858, 3.949, 18.907], [0.427, 1.463, 17.118], [3.391, 2.376, 13.907], [9.057, 8.833, 13.239], [1.948, 6.38, 15.442], [6.758, 1.81, 15.838], [9.494, 0.843, 13.665], [3.163, 0.549, 14.202], [2.895, 0.447, 16.171], [8.444, 6.302, 12.594], [4.065, 4.924, 16.208], [8.852, 1.716, 11.448], [9.289, 9.521, 15.848], [3.165, 2.484, 12.216], [2.19, 0.717, 17.911], [1.286, 1.161, 15.624], [7.952, 1.682, 17.05]]}, "structure_after_r2SCAN": {"cell_angstrom": [10.5, 10.5, 29.0], "elements": "O O O O Si O Si O O O O O Si O O Si Si Si O Si Si O O O Si O Si O O Si O O O Si O O O O O Si Si O O Si O O O O O Si Si O O O O O O Si Si O Si O O O Si Si O O Si O O Si O O Hf Hf O O O O O O O O O Hf Hf O Hf O Hf Hf Hf Hf O O Hf O Hf O O O O O O O O Hf Hf O Hf Hf Hf O O O Hf O O O O O O Hf O Hf O O O O O O Hf Hf O O O Hf O O O O Hf Hf Ge O Y Ge O O O Ge Ge O O O O O Ge O O Y O O O O Ge", "tags": "10110000110111101011100100001110110111110001000101110100000011100101001011211212112221121211122221221211121222221122222121121111121221211112221211111111111111111111111", "positions_angstrom": [[3.91, 8.225, 10.225], [8.443, 6.073, 7.729], [6.312, 5.044, 12.362], [5.172, 10.042, 11.78], [9.724, 2.888, 8.21], [2.887, 0.908, 7.915], [4.263, 3.494, 6.883], [10.034, 6.24, 5.719], [0.778, 8.816, 10.084], [1.768, 0.494, 11.956], [4.219, 4.968, 6.216], [9.883, 6.645, 10.006], [3.437, 1.835, 9.108], [4.446, 5.696, 10.571], [1.019, 9.678, 14.108], [7.697, 0.242, 5.74], [1.847, 2.06, 11.506], [8.454, 5.959, 6.096], [6.843, 1.49, 11.319], [0.71, 7.266, 10.656], [4.978, 5.897, 12.102], [3.634, 6.554, 8.078], [2.22, 6.694, 5.913], [0.552, 2.791, 12.087], [1.938, 1.7, 6.828], [7.77, 4.581, 5.506], [6.352, 8.117, 6.0], [4.83, 7.526, 5.855], [7.956, 5.075, 10.335], [5.88, 0.448, 10.631], [9.93, 7.105, 14.682], [3.028, 2.708, 6.127], [8.911, 8.864, 8.921], [9.026, 5.568, 9.18], [8.655, 2.882, 7.023], [9.295, 1.945, 9.436], [5.317, 7.471, 12.304], [3.795, 5.59, 13.186], [2.094, 2.146, 9.953], [9.626, 7.473, 13.137], [7.491, 9.409, 8.383], [9.236, 10.458, 5.296], [0.541, 7.594, 7.814], [2.268, 10.123, 13.202], [6.641, 9.567, 5.268], [3.904, 3.24, 8.475], [10.012, 4.357, 8.845], [6.652, 9.903, 9.661], [6.643, 8.289, 7.582], [3.524, 6.721, 9.689], [7.886, 5.114, 11.983], [3.109, 8.846, 12.735], [7.672, 0.173, 7.374], [7.849, 5.46, 19.265], [0.144, 10.117, 7.581], [0.609, 8.67, 5.413], [5.844, 3.1, 6.712], [0.024, 8.908, 8.662], [0.727, 7.261, 6.214], [7.322, 1.73, 5.188], [9.891, 10.064, 14.221], [0.485, 7.265, 12.257], [2.009, 6.444, 10.208], [1.306, 0.767, 5.656], [0.179, 10.134, 5.951], [4.389, 8.659, 11.729], [0.671, 2.4, 7.629], [8.682, 3.861, 12.677], [3.73, 6.478, 6.48], [7.495, 7.1, 5.454], [4.64, 1.13, 9.854], [7.357, 3.101, 6.094], [8.21, 3.366, 17.857], [2.67, 1.963, 19.978], [7.837, 7.286, 23.254], [1.345, 3.652, 19.599], [7.149, 5.011, 15.891], [8.985, 2.036, 23.682], [5.564, 3.676, 17.945], [9.311, 3.787, 21.869], [7.849, 1.897, 19.904], [10.593, 9.019, 19.894], [3.735, 5.532, 23.68], [1.337, 3.783, 21.677], [1.298, 9.035, 23.635], [1.383, 0.373, 19.616], [5.794, 3.556, 15.817], [8.986, 9.034, 23.683], [6.944, 3.586, 19.604], [6.586, 3.788, 21.67], [4.185, 8.919, 18.275], [4.042, 2.183, 18.526], [1.319, 7.454, 19.454], [7.838, 3.786, 23.256], [3.741, 9.039, 23.679], [6.545, 9.037, 23.624], [5.177, 9.038, 22.149], [2.615, 9.193, 19.504], [10.429, 9.036, 22.16], [3.74, 2.036, 23.678], [8.279, 7.372, 17.625], [4.056, 3.786, 21.862], [9.694, 2.114, 16.057], [2.99, 6.964, 18.423], [2.265, 3.71, 14.491], [4.061, 7.287, 21.869], [10.671, 2.032, 20.102], [5.176, 2.038, 22.149], [7.84, 0.285, 23.256], [1.296, 2.038, 23.637], [10.428, 2.037, 22.161], [2.59, 3.785, 23.259], [6.751, 0.286, 19.562], [7.934, 9.098, 19.433], [9.31, 7.289, 21.864], [6.54, 5.537, 23.626], [2.59, 7.286, 23.26], [6.587, 7.285, 21.668], [1.339, 7.289, 21.676], [5.387, 5.596, 19.968], [4.06, 0.289, 21.862], [0.554, 5.584, 19.874], [4.138, 2.076, 16.331], [2.595, 0.286, 23.261], [5.08, 0.31, 18.339], [6.89, 7.328, 19.463], [0.91, 3.177, 17.742], [10.267, 5.213, 16.409], [5.384, 2.158, 20.048], [1.293, 5.54, 23.628], [5.037, 3.223, 14.034], [8.983, 5.539, 23.679], [5.174, 5.536, 22.151], [4.397, 5.566, 18.193], [6.544, 2.039, 23.623], [5.531, 7.354, 17.944], [0.467, 7.782, 17.44], [8.461, 5.382, 17.251], [5.443, 8.92, 20.015], [9.313, 0.286, 21.87], [1.339, 0.285, 21.68], [6.588, 0.285, 21.67], [9.228, 9.201, 17.719], [10.424, 5.539, 22.155], [0.513, 6.741, 15.988], [3.61, 9.487, 16.388], [10.327, 3.091, 14.108], [3.127, 5.289, 14.748], [7.877, 0.366, 17.702], [10.56, 0.311, 17.998], [3.152, 4.143, 18.8], [0.667, 1.654, 17.011], [3.515, 2.53, 13.793], [9.177, 9.03, 13.153], [2.087, 6.57, 15.275], [7.005, 2.026, 15.648], [9.625, 1.047, 13.593], [3.338, 0.692, 14.082], [3.13, 0.618, 16.063], [8.473, 6.51, 12.569], [4.246, 5.102, 16.085], [8.862, 1.89, 11.457], [9.432, 9.733, 15.744], [3.22, 2.665, 12.117], [2.457, 0.906, 17.801], [1.522, 1.31, 15.532], [8.172, 1.875, 16.884]]}, "run_times": ["melt and quench of 2 cells with the learned potential PET-MAD, 64 runs (167 atoms): 2,322 to 6,673 s each on 4 vCPUs (AMD EPYC, Intel Xeon).", "r²SCAN relaxation, 127 runs (167 atoms): 107 to 737 s each on 16 vCPUs (AMD EPYC, Intel Xeon).", "HSE06 single point, 4 runs (167 atoms): 471 to 529 s each on 16 vCPUs (AMD EPYC)."]}